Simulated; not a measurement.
{"formula": "Zn2SeS", "space_group": "R3m", "property": "point defect", "of": {"defect": "Li on Zn's site", "site": ["Zn", "3a", 0, 0, 0.4926]}, "method": {"name": "r²SCAN supercell at one k-point, searched from several starting structures in PBEsol, corrected for its size, and set against HSE06's band edges", "program": "VASP 6.6.1, with our DFT code for the band edges and the permittivity, and pydefect 0.10.1 for the correction", "known_error": "Twenty-four acceptors' levels were 0.26 eV from measured ones on average, and mostly too deep; formation energies were 0.5 eV off for Schottky and Frenkel pairs, nearly all in halides, and a like calculation of neutral oxygen vacancies was 0.8 eV off."}, "notes": ["Charges from +1 to −1 were calculated, in a supercell of 48 atoms whose images lie 10.3 Å apart. There, at one mean-value k-point, away from Γ, VASP relaxed nine defect structures with PBEsol, and then, with r²SCAN, the best at each charge that the defect held. A relaxation stops, often at its first step in the second functional, once it is predicted to gain under 4 meV more in the first or 8 meV in the second, and that gain is counted. One that runs out of steps may have up to 50 meV left. The size correction (after Kumagai and Oba) uses a static permittivity of 9.0 to 9.1 by axis. Of two sites it is on the one that is lowest at a charge of −1, by 0.27 eV in PBEsol. Its other charges were started only there, and on another site its levels may differ.", "The remaining notes are on the crystal's structure and ground state.", "The gap in r²SCAN is typically 20 to 30% too narrow, by our tests."], "caution": "Some of these results are doubtful; see the notes after them.", "structure": {"cell": {"a": 3.908, "c": 19.163}, "sites": [["Zn", "3a", 0, 0, 0], ["Zn", "3a", 0, 0, 0.4926], ["Se", "3a", 0, 0, 0.6207], ["S", "3a", 0, 0, 0.1216]], "relaxed_in": "r²SCAN", "starting_structure": "a calculated one from the Materials Project"}, "values": {"host_band_gap_eV": 2.61, "stable_charges": [0, -1], "transition_levels": [{"charges": "0/-1", "above_valence_band_eV": 0.1, "below_conduction_band_eV": 2.51, "kind": "shallow acceptor"}], "formation_energy_with_fermi_level_at_valence_band_top_eV": {"+1": 1.74, "0": 0.99, "-1": 1.09}, "formation_energy_with_fermi_level_in_mid_gap_eV": -0.22, "growth_for_these_energies": {"favours_the_defect": "most", "chemical_potentials_from_elements_at_0_K_eV": {"Li": -2.14, "Zn": -1.7}, "in_equilibrium_with": ["the phases into which the crystal would decompose, in its place", "elemental Se", "solid ZnS from the Materials Project", "solid Li₂Se from the Materials Project"]}}, "ground_state": {"method": "r²SCAN", "program": "our DFT code", "energy_above_hull_meV_per_atom": 13, "magnetic_order": "none"}, "notes_on_the_results": {"notes": ["Aligned by the mean electrostatic potential, HSE06's valence-band top lies 0.36 eV below r²SCAN's, and its conduction-band bottom 0.22 eV above r²SCAN's, whose gap is 2.03 eV with the supercell's settings. Unless it is said below, a deep level stays put while those edges move, so its depth changes by that edge's shift.", "The level (0/−1) is shallow: no deeper state of its hole was found by a search that began in PBEsol, and a hydrogen-like model with a calculated band mass of 0.62 free-electron masses binds it by roughly 0.1 eV. No positive state was found to be stable in the gap (though the crossing (+1/−1) lies only 0.33 eV inside the valence band).", "At a charge of −1, it has 3 S at 2.42 Å and 1 Se at 2.50 Å, where Zn had 3 S at 2.37 Å and 1 Se at 2.45 Å.", "At a charge of +1 it or the atoms near it can rearrange, but the best such structure that was found misses being stable by 0.75 eV where it comes nearest: it has 3 S at 2.29 to 2.40 Å and 1 Se at 2.39 Å, where Zn had 3 S at 2.37 Å and 1 Se at 2.45 Å, and lies 0.5 Å off the site, and 2 S atoms have moved 0.9 to 1.0 Å off their sites.", "These energies put the crystal 13 meV per atom above its competing phases of other formulas, which is within the functional's error, so it is taken as level with them, which narrows the chemical potentials' range or fixes them.", "With the Fermi level less than 1.52 eV below the conduction-band bottom its energy is below zero, so it would form until it had pushed the Fermi level back.", "Only the nearest neighbours are listed, so longer bonds may be left out. HSE06 often makes so wide a gap too narrow, by a few tenths of an eV or, in the widest, by over 2 eV, so levels may lie further from one edge or both than is given, and one just inside the true gap may be missed. The edges' error also passes into the formation energies of charged states, and of those with a shallow or localised carrier.", "Another form of this crystal is 3 meV per atom lower, so this one may be unstable to a distortion that this supercell can't hold."]}, "run_times": {"this_property": ["Our DFT code, r²SCAN single point (4 atoms, 108 k-points): 5 s on 4 vCPUs (AMD EPYC).", "Our DFT code, HSE06 single point (4 atoms, 108 k-points): 12 s on 16 vCPUs (AMD EPYC).", "Our DFT code, r²SCAN single point with band energies (4 atoms, 256 k-points, bands at 4 k-points): 6 s on 4 vCPUs (AMD EPYC).", "Our DFT code, r²SCAN DFPT Γ-point phonons, permittivity and Born charges with their ground state (4 atoms, 196 k-points, further k-points of its own for the field's response): 41 s on 4 vCPUs (AMD EPYC).", "pydefect, finite-size charge corrections, 8 runs: 2 to 4 s each on 4 vCPUs (AMD EPYC), summing to 20 s.", "Its runs, timed or not, include those on the perfect crystal, and any on an element, but not those behind its hull of competing phases."]}}